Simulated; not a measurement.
{"material": "amorphous Zr₆₃Zn₃₇ oxide", "family": "optical oxide films and glasses", "design": {"base": "Zr", "second": "Zn", "second_percent": 37, "third": null, "third_percent": 0, "fourth": null, "fourth_percent": 0}, "nominal_atomic_percent": {"O": 61.98, "Zn": 14.07, "Zr": 23.95}, "method": "The learned potential PET-MAD-S 1.6 cooled 6 melts of about 100 atoms (starting temperature 3400 to 4000 K) at 76 to 89 K/ps, with its pressure corrected to DFT's, to 45% of their starting temperature, and then to 300 K in a few ps. r²SCAN+rVV10 then relaxed each glass's atoms and volume at 0 K. Springs kept the hot anions from pairing. So fast a quench leaves more disorder than a real glass has, and the composition may really crystallise or unmix. VASP then calculated the cells in r²SCAN+rVV10 at one k-point, without spin. A cell counts as relaxed if no force is over 0.15 eV/Å. A learned potential proposes how the ions follow a strain or a field, and directions in which it slides are pinned. That can leave one cell's modulus a fifth too high. The moduli are Voigt's averages, an upper bound. Neighbours are counted within 1.32 times the cation's usual distance to its three nearest anions, and their means are over the cations. The mean bond length averages each kind of bond's median. The formation energy is from the elements' crystals and molecules, whose runs had their own cutoff and k-meshes, with no correction. The electrons' responses are plain r²SCAN's. The spectrum is of independent electrons on a finer mesh, with the empty bands raised by HSE06's shift. Tauc's line is fitted where α is 30,000 to 200,000 per cm, and no gap is given where it ends well below the cells' lowest transitions. The index is at 633 nm, from ε∞ in a finite field, with that spectrum's dispersion.", "check_against_measurements": {"summary": "Against measurements on dense films and bulk glasses of oxides and oxynitrides, this method's mean error, and its root-mean-square error in a change, were: density 1% low and 5% (45 cases); Young's modulus 18% low and 21% (29 cases); index 1% high and 3% (34 cases); dielectric constant κ 3% low and 37% (76 cases); Tauc gap 13% low and 23% (31 cases, and 1 with no value). Over amorphous materials of all sorts, they were 1% high and 2% for 50 bond lengths, and 1% high and 13% for 53 coordination numbers. No formation energy or thermal conductivity was compared.", "properties": {"density": {"bar": "met", "least_change_taken_as_resolved": "12%"}, "Young's modulus": {"bar": "missed, with an error in a change of 21% (23% among films), against a bar of 11% and 64% for predicting no change", "least_change_taken_as_resolved": "26%"}, "refractive index": {"bar": "missed, with an error in a change of 4.1% among films, against a bar of 3.5% and 19% for predicting no change", "least_change_taken_as_resolved": "7%"}, "dielectric constant κ": {"bar": "missed, with an error in a change of 37% (45% among films), against a bar of 15% and 90% for predicting no change", "least_change_taken_as_resolved": "57%"}, "Tauc gap": {"bar": "missed, with an error in a change of 23%, against a bar of 9% and 39% for predicting no change", "least_change_taken_as_resolved": "26%"}, "mean bond length": {"bar": "missed, with an error in a change of 2.7% among films, against a bar of 2% and 22% for predicting no change", "least_change_taken_as_resolved": "4%"}, "mean coordination number": {"bar": "missed, with an error in a change of 13% (15% among films), against a bar of 10% and 69% for predicting no change", "least_change_taken_as_resolved": "17%"}}}, "known_limit": "In the comparison with measurements, five of nine films with much La or Zr had a calculated κ of 1.6 to 1.8 times the measured one, though two of LaLuO₃ had a third too little. So a rise in κ that comes from adding either may not be real.", "density_g_per_cm3": {"mean": 5.586, "standard_error": 0.039, "cells": 6}, "youngs_modulus_gpa": {"mean": 132.473, "standard_error": 3.433, "cells": 6}, "refractive_index": {"mean": 2.137, "standard_error": 0.004, "cells": 4}, "static_dielectric_constant": {"mean": 20.437, "standard_error": 0.175, "cells": 4}, "tauc_gap_ev": {"mean": 4.926, "standard_error": 0.085, "cells": 4}, "mean_coordination": {"mean": 5.75, "standard_error": 0.047, "cells": 6}, "mean_bond_length_angstrom": {"mean": 2.093, "standard_error": 0.003, "cells": 6}, "formation_energy_ev_per_atom": {"mean": -3.063, "standard_error": 0.005, "cells": 6}, "reuss_lower_bound_on_youngs_modulus_gpa": 121.625, "neighbours": {"O": {"Zn": {"number": 1.032, "median_distance_angstrom": 2.006}, "Zr": {"number": 2.492, "median_distance_angstrom": 2.13}}, "Zn": {"O": {"number": 4.571, "median_distance_angstrom": 2.006}}, "Zr": {"O": {"number": 6.438, "median_distance_angstrom": 2.13}}}, "spectrum": {"note": "Near and below the gap it includes the defect states that so fast a quench leaves.", "photon_energy_ev": [3.9, 4.4, 4.9, 5.4, 5.9, 6.4, 6.9, 7.4, 7.9], "epsilon_2": [0.0, 0.0, 0.028, 0.349, 1.263, 2.952, 4.555, 5.482, 5.566]}, "notes_on_the_results": {"remarks": ["HSE06's highest filled and lowest empty levels at Γ, which may be a defect's, lie 4.86, 4.91, 4.70, 4.95 eV apart in the cells. It puts the six levels on each side of the gap 1.20 eV further apart, on average, than r²SCAN does.", "Tauc's line is fitted to the cells' mean r²SCAN spectrum of independent electrons, raised by that much, where α is 30,000 to 200,000 cm⁻¹. α first reaches 10,000 cm⁻¹ at 5.10 eV and 100,000 cm⁻¹ at 5.80 eV.", "The cells' own indices are 2.140, 2.125, 2.146, 2.136, and those cells' mean density is 5.546 g/cm³."]}, "run_times": ["melt and quench on the learned potential PET-MAD-S 1.6 (with VASP's single points, to correct its pressure), 6 runs (100 atoms): 4,101 to 4,735 s each on 4 vCPUs (Intel Xeon).", "r²SCAN+rVV10 relaxation in VASP, 6 runs (100 atoms): 552 to 2,035 s each on 16 vCPUs (AMD EPYC, Intel Xeon).", "r²SCAN response to a field in VASP, 4 runs (100 atoms): 1,118 to 2,393 s each on 16 vCPUs (AMD EPYC, Intel Xeon).", "r²SCAN+rVV10 force constants in VASP, 4 runs (100 atoms): 985 to 1,940 s each on 16 vCPUs (AMD EPYC, Intel Xeon).", "r²SCAN+rVV10 elastic constants in VASP, 6 runs (100 atoms): 1,798 to 3,273 s each on 16 vCPUs (AMD EPYC, Intel Xeon).", "HSE06 levels in VASP, 4 runs (100 atoms): 327 to 381 s each on 16 vCPUs (AMD EPYC).", "r²SCAN optical spectrum in VASP, 4 runs (100 atoms): 673 to 1,291 s each on 16 vCPUs (AMD EPYC, Intel Xeon)."]}